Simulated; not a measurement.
{"formula": "Tl4Mg3SnF12", "space_group": "Im-3m", "property": "electric field gradients and quadrupole couplings", "method": {"name": "r²SCAN", "program": "dft", "known_error": "In our tests on 74 crystals, 83 quadrupole couplings of various elements lay typically 10% from the measured ones, and within 25% four times in five, though small ones can be far off."}, "notes": ["The gradients are for atoms at rest. Vzz is the tensor's principal value of largest size. A coupling is the size of eQVzz/h, for the isotope's tabulated quadrupole moment Q (Stone, IAEA, INDC(NDS)-0833, 2021). A site's number counts its element's sites in the structure's order.", "Spin–orbit coupling is left out, which can move the gradients at and beside Tl and Sn. In our tests it moved some heavy elements' by next to nothing, and Bi's in Bi₂Se₃ by over half.", "We haven't compared a gradient at Tl with measurement, so the known error doesn't cover it.", "The remaining notes are on the crystal's structure and ground state.", "Without spin–orbit coupling, the gap in r²SCAN of a halide of Tl or Pb is typically about 10% too narrow.", "With spin–orbit coupling a gap in r²SCAN is usually too narrow, so it needn't be nearer the real one than the gap without."], "structure": {"cell": {"a": 8.453}, "sites": [["Tl", "8c", 0.25, 0.25, 0.25], ["Mg", "6b", 0, 0.5, 0.5], ["Sn", "2a", 0, 0, 0], ["F", "12d", 0.25, 0, 0.5], ["F", "12e", 0.2739, 0, 0]], "relaxed_in": "r²SCAN", "starting_structure": "a calculated one from the Alexandria database"}, "values": {"sites": {"Tl": {"Vzz_1e21_V_per_m2": 3.03, "asymmetry": 0.0}, "Mg": {"Vzz_1e21_V_per_m2": -2.21, "asymmetry": 0.0, "Vzz_axis": "along ⟨100⟩ (towards a neighbouring F)", "isotope": "25Mg", "quadrupole_coupling_size_MHz": 10.6, "highest_NQR_line_MHz": 3.19}, "Sn": {"Vzz_1e21_V_per_m2": 0.0}, "F1": {"Vzz_1e21_V_per_m2": 4.36, "asymmetry": 0.0}, "F2": {"Vzz_1e21_V_per_m2": 3.76, "asymmetry": 0.0}}}, "ground_state": {"method": "r²SCAN", "program": "dft", "energy_above_hull_meV_per_atom": 55, "magnetic_order": "none"}, "notes_on_the_results": {"notes": ["Among the atoms of Mg, Vzz lies along 3 different directions."]}, "run_times": {"this_property": ["r²SCAN single point with electric field gradients (20 atoms, 5×5×5 k-mesh): 8 s on 4 vCPUs (Intel Xeon)."]}}